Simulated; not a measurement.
{"formula": "TlNiUTe3", "space_group": "Cmcm", "property": "magnetic ground state among collinear orders", "method": {"name": "r²SCAN+rVV10", "program": "dft", "known_error": "On compounds of Ce, Yb and the actinides in our tests, it told rightly whether a magnet has a net moment or is an antiferromagnet in 29 of 41, and gave moments to 30 of 43 that have no magnetic order. Its competing phases and elements may have used any of our builds. Put on one zero, their energies agreed within 0.13 meV per atom in nine of ten, but about one magnetic run in fifty ended in another state."}, "notes": ["The moments are spins alone, and a site's is that within a sphere whose radius is about 0.4 of its atom's shortest bond.", "A label such as Te1 counts that element's sites, in the structure's order.", "The values with spin–orbit coupling rest on a further run, with no atom moved and the spins started along c. All the others leave it out. A small change in an actinide's spin doesn't show that the coupling matters little.", "A partly filled 5f shell has several states in r²SCAN, and a calculation can end in one that is up to 0.1 eV per atom above the lowest, with another gap and another ranking of the magnetic orders. In our tests, r²SCAN's volumes for metals with moments on uranium ran from 4% too small to 7% too large.", "The moments on uranium are the spins alone, without the orbital moment, which opposes the spin and is usually as large or larger. The real moments on uranium, and their order, may be quite different, and in many such metals they vanish.", "Plain r²SCAN's moments in the antiferromagnetic metals that we tested were about right where the measured ones are large, but 1 to 2 μB too high where those are about 2 μB or less. Plain r²SCAN also gives moments, small or large, to many metals that have no magnetic order.", "DFT can miss strong correlation in the 5f bands of uranium, so the real states at the Fermi level may be quite different."], "caution": "Some of these results are doubtful; see the notes after them.", "values": {"magnetic_order": "antiferromagnetic", "kind_of_order_is_decided_in_this_method": true, "net_moment_μB_per_formula_unit": 0.0, "site_moments_μB": {"Ni": [0.79, -0.79], "U": [2.16, -2.16], "Te1": [0.1, -0.1], "Te2": [0.08, -0.08]}, "with_spin_orbit": {"sizes_of_spin_moments_μB": {"Ni": 0.71, "U": 1.98}}, "without_it_on_the_same_k_points": {"sizes_of_spin_moments_μB": {"Ni": 0.77, "U": 2.17}}, "list_of_orders": [{"order": "the ground state's order (spins opposed in all of the Ni–U pairs at 3.54 Å, none of the U–U pairs at 4.15 Å, none at 5.63 Å, none of the Ni–Ni pairs at 5.73 Å and none of the Ni–U pairs at 7.70 Å)", "energy_meV_per_magnetic_atom": -4.8}, {"order": "Ni opposed to U (spins opposed in all of the Ni–U pairs at 3.54 Å, none of the U–U pairs at 4.15 Å, none at 5.63 Å, none of the Ni–Ni pairs at 5.73 Å and all of the Ni–U pairs at 7.70 Å)", "energy_meV_per_magnetic_atom": 0}, {"order": "spins opposed in half of the Ni–U pairs at 3.54 Å, none of the U–U pairs at 4.15 Å, all at 5.63 Å, none of the Ni–Ni pairs at 5.73 Å and half of the Ni–U pairs at 7.70 Å", "energy_meV_per_magnetic_atom": 12.5}]}, "structure": {"cell": {"a": 4.15, "b": 15.36, "c": 11.267}, "sites": [["Tl", "4c", 0, 0.2508, 0.25], ["Ni", "4c", 0, 0.5339, 0.25], ["U", "4a", 0, 0, 0], ["Te", "4c", 0, 0.9337, 0.25], ["Te", "8f", 0, 0.3636, 0.5689]], "relaxed_in": "r²SCAN+rVV10", "starting_structure": "a calculated one from the Open Quantum Materials Database"}, "ground_state": {"method": "r²SCAN+rVV10", "program": "dft", "energy_above_hull_meV_per_atom": 44}, "notes_on_the_results": {"notes": ["By their coarse meshes of k-points, the list's energies can be several meV off.", "Spins are opposed in all of the Ni–U pairs at 3.54 Å and in none of the Ni–Ni pairs at 4.15 Å. The spins form alternating (012) layers, 2.6 Å apart. The pairs that Te bridges at over 140° are U–Te–U at 5.63 Å (140°), all parallel.", "This is the lowest state found from 13 collinear starts. The list's distances and energies, per Ni or U atom, are from rougher runs with fewer k-points, on the structure relaxed from parallel spins. With the two compared states relaxed and with the full k-points, this state lies 4.6 meV per Ni or U atom below the state that parallel spins led to. Some spins of a parallel start turned over by themselves, so there is no relaxed parallel state to compare with. The list leaves out further states, from +24 up."]}}